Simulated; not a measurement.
{"formula": "Gd2MnSbO7", "space_group": "Imma", "property": "magnetic ground state among collinear orders", "method": {"name": "r²SCAN+U (U = 1.7 eV on Mn)", "program": "dft", "known_error": "On oxides and halides with a U in our tests, it told rightly whether a magnet has a net moment or is an antiferromagnet in 158 of 184, missed measured ordered moments by 0.3 μB on average, and gave an order to 10 of 11 that really have none. Its competing phases and elements may have used any of our builds. Put on one zero, their energies agreed within 0.13 meV per atom in nine of ten, but about one magnetic run in fifty ended in another state."}, "notes": ["The moments are spins alone, and a site's is that within a sphere whose radius is about 0.4 of its atom's shortest bond.", "A label such as Gd1 counts that element's sites, in the structure's order.", "The values with spin–orbit coupling rest on a further run, with no atom moved and the spins started along c. All the others leave it out.", "In our tests on oxides, the gap in r²SCAN with a U missed measured ones by 0.5 eV on average, and was about as often too wide as too narrow."], "caution": "Some of these results are doubtful; see the notes after them.", "structure": {"cell": {"a": 7.121, "b": 7.457, "c": 10.346}, "sites": [["Gd", "4a", 0, 0, 0], ["Gd", "4c", 0.25, 0.25, 0.25], ["Mn", "4d", 0.25, 0.25, 0.75], ["Sb", "4b", 0, 0, 0.5], ["O", "4e", 0, 0.25, 0.1225], ["O", "4e", 0, 0.25, 0.4254], ["O", "4e", 0, 0.25, 0.8278], ["O", "16j", 0.2047, 0.0342, 0.6252]], "relaxed_in": "r²SCAN+U (U = 1.7 eV on Mn)", "starting_structure": "a calculated one from the Materials Project"}, "values": {"magnetic_order": "ferrimagnetic", "kind_of_order_is_decided_in_this_method": false, "net_moment_μB_per_formula_unit": 11.0, "magnetisation_T": 0.93, "site_moments_μB": {"Gd1": 6.85, "Gd2": [6.83, -6.83], "Mn": 3.44, "O3": -0.09}, "with_spin_orbit": {"sizes_of_spin_moments_μB": {"Gd": 6.81, "Mn": 3.44}, "net_spin_moment_μB_per_formula_unit": 10.97}, "without_it_on_the_same_k_points": {"sizes_of_spin_moments_μB": {"Gd": 6.84, "Mn": 3.44}, "net_spin_moment_μB_per_formula_unit": 11.0}, "list_of_orders": [{"order": "the ground state's order (spins opposed in none of the Mn–Mn pairs at 3.56 Å, none at 6.38 Å, all of the Gd2–Gd2 pairs at 3.56 Å, half of the Gd1–Gd2 pairs at 3.65 Å and none of the Gd1–Gd1 pairs at 3.73 Å)", "energy_meV_per_magnetic_atom": -0.5}, {"order": "spins opposed in none of the Mn–Mn pairs at 3.56 Å, none at 6.38 Å, none of the Gd2–Gd2 pairs at 3.56 Å, all of the Gd1–Gd2 pairs at 3.65 Å and none of the Gd1–Gd1 pairs at 3.73 Å", "energy_meV_per_magnetic_atom": -0.1}, {"order": "parallel spins", "energy_meV_per_magnetic_atom": 0}, {"order": "Gd opposed to Mn", "energy_meV_per_magnetic_atom": 6.0}, {"order": "spins opposed in all of the Mn–Mn pairs at 3.56 Å, all at 6.38 Å, all of the Gd2–Gd2 pairs at 3.56 Å, half of the Gd1–Gd2 pairs at 3.65 Å and all of the Gd1–Gd1 pairs at 3.73 Å", "energy_meV_per_magnetic_atom": 6.9}]}, "ground_state": {"method": "r²SCAN+U", "program": "dft", "energy_above_hull_meV_per_atom": 9}, "notes_on_the_results": {"notes": ["By their coarse meshes of k-points, the list's energies can be several meV off.", "The magnetic order is undecided, since the lowest states are too close to rank with confidence. One of them has a net moment of 4.0 μB per formula unit, and the values are for another. Gd spins are opposed in all of the Gd2–Gd2 pairs at 3.56 Å and in half of the Gd1–Gd2 pairs at 3.65 Å.", "This is the lowest state found from 30 collinear starts. The list's distances and energies, per Gd or Mn atom, are from rougher runs with fewer k-points, on the structure relaxed from parallel spins. With the full k-points, and relaxed only where that promised a gain, this state lies 0.5 meV per Gd or Mn atom below parallel spins. Relaxing this order promised next to no gain, so its structure is the one to which the parallel start relaxed. In the rougher runs, an opposed order at +2.6 meV per Gd or Mn atom has a gap in r²SCAN+U that is 0.38 eV wider than parallel spins'. The list leaves out further states, from +0.3 up.", "The electrons with a U may settle in several states, and this is the lowest that a search found in this cell."]}}